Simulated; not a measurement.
{"series": "Core levels after adsorption of compounds of Ta on bare Mo(110)", "what_changes": "the ligands", "about": "These values are gathered from the members' own records, and the series may have further members that aren't given here. A pair of members is compared in the methods that have both. The methods disagree on it if two put it in opposite orders, each by more than any stated margin, and it's otherwise too close to tell if one is within that margin. Signs are counted likewise. A percentage is null where the mean size is within the margin. Agreement between methods doesn't show that they're right.", "quantities": [{"quantity": "Ta 4f7/2 binding energy from the Fermi level, in eV", "methods_and_checks": ["Plane-wave PAW DFT in VASP 6.6.1, as the difference of total energies with and without a core hole, corrected on a surface for the hole's periodic images. Each functional takes the same structure, which r²SCAN+rVV10 in our DFT code relaxed, mostly from a learned potential's proposal. Each element's binding energies are tied to one measured line, so the functionals' agreement on their size shows little, and it's their changes between members that test them. The runs have a frozen core, and on our test molecules r²SCAN's 2p shifts of Al, Si, P and S were on average 6 to 7% larger than all-electron PySCF's, by up to 0.6 eV, and some metals' were off by as large a share or more. A small shift whose initial- and final-state parts nearly cancel can be off by a larger one. A member with unlike atoms of an element gives the sort that its note names. Unless the quantity names an element, that atom can be of another element from one member to the next, as the one that binds comes first. Outside metals each face has its own zero, its vacuum level, so a change of binding energy between faces includes that of their potentials, and spectra wouldn't show it as it stands. Members can differ in their site and coverage, and their own records have the known errors."], "members": [{"member": "TaF5", "note": "4f7/2 of Ta in TaF5, bonded to 5 F, and to Mo of the surface; its own record has a doubt; its sort is unchecked against measurements", "r²SCAN": 24.85, "RPBE": 24.65, "PBEsol": 24.58}, {"member": "TaCl5", "note": "4f7/2 of Ta in TaCl5, bonded to 5 Cl, and to 2 Mo of the surface; its sort is unchecked against measurements", "r²SCAN": 23.66, "RPBE": 23.51, "PBEsol": 23.47}, {"member": "Ta(NMe2)5", "note": "4f7/2 of Ta in Ta(NMe2)5, bonded to 5 N, and to 4 Mo of the surface; its own record has a doubt; its sort is unchecked against measurements", "r²SCAN": 23.83, "RPBE": 23.63, "PBEsol": 23.55}, {"member": "Ta(NtBu)(NEt2)3", "note": "4f7/2 of Ta in Ta(NtBu)(NEt2)3, bonded to 4 N, and to Mo of the surface; its sort is unchecked against measurements", "r²SCAN": 23.39, "RPBE": 23.24, "PBEsol": 23.17}], "agreement": {"margin": 0.1, "all methods": {"on_each_member's_sign": {"agree": 4, "disagree": 0}, "on_each_pair's_order": {"agree": 5, "disagree": 0, "too_close_to_tell": 1}}, "RPBE against r²SCAN": {"on_each_member's_sign": {"agree": 4, "disagree": 0}, "on_each_pair's_order": {"agree": 6, "disagree": 0}, "mean_difference": -0.175, "mean_absolute_difference_as_percent_of_the_mean_size": 0.7, "mean_absolute_difference_in_changes_between_members_as_percent_of_their_mean_size": 4.4}, "PBEsol against r²SCAN": {"on_each_member's_sign": {"agree": 4, "disagree": 0}, "on_each_pair's_order": {"agree": 5, "disagree": 0, "too_close_to_tell": 1}, "mean_difference": -0.24, "mean_absolute_difference_as_percent_of_the_mean_size": 1.0, "mean_absolute_difference_in_changes_between_members_as_percent_of_their_mean_size": 7.0}}}, {"quantity": "shift of the named atom's line from the free molecule's, in eV", "methods_and_checks": ["Plane-wave PAW DFT in VASP 6.6.1, as the difference of total energies with and without a core hole, corrected on a surface for the hole's periodic images. Each functional takes the same structure, which r²SCAN+rVV10 in our DFT code relaxed, mostly from a learned potential's proposal. Each element's binding energies are tied to one measured line, so the functionals' agreement on their size shows little, and it's their changes between members that test them. The runs have a frozen core, and on our test molecules r²SCAN's 2p shifts of Al, Si, P and S were on average 6 to 7% larger than all-electron PySCF's, by up to 0.6 eV, and some metals' were off by as large a share or more. A small shift whose initial- and final-state parts nearly cancel can be off by a larger one. A member with unlike atoms of an element gives the sort that its note names. Unless the quantity names an element, that atom can be of another element from one member to the next, as the one that binds comes first. Outside metals each face has its own zero, its vacuum level, so a change of binding energy between faces includes that of their potentials, and spectra wouldn't show it as it stands. Members can differ in their site and coverage, and their own records have the known errors."], "members": [{"member": "TaF5", "note": "4f7/2 of Ta in TaF5, bonded to 5 F, and to Mo of the surface; counted from free TaF5's Ta bonded to 5 F; its own record has a doubt; its sort is unchecked against measurements", "r²SCAN": -6.5, "RPBE": -6.24, "PBEsol": -6.01}, {"member": "TaCl5", "note": "4f7/2 of Ta in TaCl5, bonded to 5 Cl, and to 2 Mo of the surface; counted from free TaCl5's Ta bonded to 5 Cl; its sort is unchecked against measurements", "r²SCAN": -5.55, "RPBE": -5.34, "PBEsol": -5.04}, {"member": "Ta(NMe2)5", "note": "4f7/2 of Ta in Ta(NMe2)5, bonded to 5 N, and to 4 Mo of the surface; counted from free Ta(NMe2)5's Ta bonded to 5 N; its own record has a doubt; its sort is unchecked against measurements", "r²SCAN": -0.91, "RPBE": -0.93, "PBEsol": -0.6}, {"member": "Ta(NtBu)(NEt2)3", "note": "4f7/2 of Ta in Ta(NtBu)(NEt2)3, bonded to 4 N, and to Mo of the surface; counted from free Ta(NtBu)(NEt2)3's Ta bonded to 4 N; its sort is unchecked against measurements", "r²SCAN": -0.81, "RPBE": -0.79, "PBEsol": -0.54}], "agreement": {"margin": 0.1, "all methods": {"on_each_member's_sign": {"agree": 4, "disagree": 0}, "on_each_pair's_order": {"agree": 5, "disagree": 0, "too_close_to_tell": 1}}, "RPBE against r²SCAN": {"on_each_member's_sign": {"agree": 4, "disagree": 0}, "on_each_pair's_order": {"agree": 5, "disagree": 0, "too_close_to_tell": 1}, "mean_difference": 0.117, "mean_absolute_difference_as_percent_of_the_mean_size": 3.7, "mean_absolute_difference_in_changes_between_members_as_percent_of_their_mean_size": 4.7}, "PBEsol against r²SCAN": {"on_each_member's_sign": {"agree": 4, "disagree": 0}, "on_each_pair's_order": {"agree": 5, "disagree": 0, "too_close_to_tell": 1}, "mean_difference": 0.395, "mean_absolute_difference_as_percent_of_the_mean_size": 11.5, "mean_absolute_difference_in_changes_between_members_as_percent_of_their_mean_size": 4.1}}}, {"quantity": "shift from the substrate's own line, of a surface atom that the species has changed, in eV", "methods_and_checks": ["Plane-wave PAW DFT in VASP 6.6.1, as the difference of total energies with and without a core hole, corrected on a surface for the hole's periodic images. Each functional takes the same structure, which r²SCAN+rVV10 in our DFT code relaxed, mostly from a learned potential's proposal. Each element's binding energies are tied to one measured line, so the functionals' agreement on their size shows little, and it's their changes between members that test them. The runs have a frozen core, and on our test molecules r²SCAN's 2p shifts of Al, Si, P and S were on average 6 to 7% larger than all-electron PySCF's, by up to 0.6 eV, and some metals' were off by as large a share or more. A small shift whose initial- and final-state parts nearly cancel can be off by a larger one. A member with unlike atoms of an element gives the sort that its note names. Unless the quantity names an element, that atom can be of another element from one member to the next, as the one that binds comes first. Outside metals each face has its own zero, its vacuum level, so a change of binding energy between faces includes that of their potentials, and spectra wouldn't show it as it stands. Members can differ in their site and coverage, and their own records have the known errors."], "members": [{"member": "TaF5", "note": "3d5/2 of surface Mo bonded to 10 Mo, and to F of the species; its own record has a doubt; its sort is unchecked against measurements", "r²SCAN": -0.06, "RPBE": -0.08, "PBEsol": -0.07}, {"member": "TaCl5", "note": "3d5/2 of surface Mo bonded to 10 Mo, and to Cl of the species; its sort is unchecked against measurements", "r²SCAN": -0.15, "RPBE": -0.16, "PBEsol": -0.15}, {"member": "Ta(NMe2)5", "note": "3d5/2 of surface Mo bonded to 10 Mo, and to N and Ta of the species; its own record has a doubt; its sort is unchecked against measurements", "r²SCAN": -0.1, "RPBE": -0.11, "PBEsol": -0.11}, {"member": "Ta(NtBu)(NEt2)3", "note": "3d5/2 of surface Mo bonded to 10 Mo, and to N of the species; its sort is unchecked against measurements", "r²SCAN": -0.06, "RPBE": -0.08, "PBEsol": -0.07}], "agreement": {"margin": 0.1, "all methods": {"on_each_member's_sign": {"agree": 1, "disagree": 0, "too_close_to_tell": 3}, "on_each_pair's_order": {"agree": 0, "disagree": 0, "too_close_to_tell": 6}}, "RPBE against r²SCAN": {"on_each_member's_sign": {"agree": 1, "disagree": 0, "too_close_to_tell": 3}, "on_each_pair's_order": {"agree": 0, "disagree": 0, "too_close_to_tell": 6}, "mean_difference": -0.015, "mean_absolute_difference_as_percent_of_the_mean_size": null, "mean_absolute_difference_in_changes_between_members_as_percent_of_their_mean_size": null}, "PBEsol against r²SCAN": {"on_each_member's_sign": {"agree": 1, "disagree": 0, "too_close_to_tell": 3}, "on_each_pair's_order": {"agree": 0, "disagree": 0, "too_close_to_tell": 6}, "mean_difference": -0.0075, "mean_absolute_difference_as_percent_of_the_mean_size": null, "mean_absolute_difference_in_changes_between_members_as_percent_of_their_mean_size": null}}}, {"quantity": "N 1s binding energy from the Fermi level, in eV", "methods_and_checks": ["Plane-wave PAW DFT in VASP 6.6.1, as the difference of total energies with and without a core hole, corrected on a surface for the hole's periodic images. Each functional takes the same structure, which r²SCAN+rVV10 in our DFT code relaxed, mostly from a learned potential's proposal. Each element's binding energies are tied to one measured line, so the functionals' agreement on their size shows little, and it's their changes between members that test them. The runs have a frozen core, and on our test molecules r²SCAN's 2p shifts of Al, Si, P and S were on average 6 to 7% larger than all-electron PySCF's, by up to 0.6 eV, and some metals' were off by as large a share or more. A small shift whose initial- and final-state parts nearly cancel can be off by a larger one. A member with unlike atoms of an element gives the sort that its note names. Unless the quantity names an element, that atom can be of another element from one member to the next, as the one that binds comes first. Outside metals each face has its own zero, its vacuum level, so a change of binding energy between faces includes that of their potentials, and spectra wouldn't show it as it stands. Members can differ in their site and coverage, and their own records have the known errors."], "members": [{"member": "Ta(NMe2)5", "note": "1s of N in Ta(NMe2)5, bonded to 2 C and Ta, and to Mo of the surface; its own record has a doubt; its sort is unchecked against measurements", "r²SCAN": 398.55, "RPBE": 398.56, "PBEsol": 398.7}, {"member": "Ta(NtBu)(NEt2)3", "note": "1s of N in Ta(NtBu)(NEt2)3, bonded to C and Ta, and to Mo of the surface; its sort is unchecked against measurements", "r²SCAN": 396.87, "RPBE": 396.95, "PBEsol": 397.15}], "agreement": {"margin": 0.1, "all methods": {"on_each_member's_sign": {"agree": 2, "disagree": 0}, "on_each_pair's_order": {"agree": 1, "disagree": 0}}, "RPBE against r²SCAN": {"on_each_member's_sign": {"agree": 2, "disagree": 0}, "on_each_pair's_order": {"agree": 1, "disagree": 0}, "mean_difference": 0.045, "mean_absolute_difference_as_percent_of_the_mean_size": 0.0, "mean_absolute_difference_in_changes_between_members_as_percent_of_their_mean_size": 4.2}, "PBEsol against r²SCAN": {"on_each_member's_sign": {"agree": 2, "disagree": 0}, "on_each_pair's_order": {"agree": 1, "disagree": 0}, "mean_difference": 0.215, "mean_absolute_difference_as_percent_of_the_mean_size": 0.1, "mean_absolute_difference_in_changes_between_members_as_percent_of_their_mean_size": 7.7}}}, {"quantity": "C 1s binding energy from the Fermi level, in eV", "methods_and_checks": ["Plane-wave PAW DFT in VASP 6.6.1, as the difference of total energies with and without a core hole, corrected on a surface for the hole's periodic images. Each functional takes the same structure, which r²SCAN+rVV10 in our DFT code relaxed, mostly from a learned potential's proposal. Each element's binding energies are tied to one measured line, so the functionals' agreement on their size shows little, and it's their changes between members that test them. The runs have a frozen core, and on our test molecules r²SCAN's 2p shifts of Al, Si, P and S were on average 6 to 7% larger than all-electron PySCF's, by up to 0.6 eV, and some metals' were off by as large a share or more. A small shift whose initial- and final-state parts nearly cancel can be off by a larger one. A member with unlike atoms of an element gives the sort that its note names. Unless the quantity names an element, that atom can be of another element from one member to the next, as the one that binds comes first. Outside metals each face has its own zero, its vacuum level, so a change of binding energy between faces includes that of their potentials, and spectra wouldn't show it as it stands. Members can differ in their site and coverage, and their own records have the known errors."], "members": [{"member": "Ta(NMe2)5", "note": "1s of C in Ta(NMe2)5, bonded to 3 H and N, and to Mo of the surface; its own record has a doubt; its sort is unchecked against measurements", "r²SCAN": 285.41, "RPBE": 285.38, "PBEsol": 285.39}, {"member": "Ta(NtBu)(NEt2)3", "note": "1s of C in Ta(NtBu)(NEt2)3, bonded to 3 H and C, and to Mo of the surface; its sort is unchecked against measurements", "r²SCAN": 284.58, "RPBE": 284.58, "PBEsol": 284.57}], "agreement": {"margin": 0.1, "all methods": {"on_each_member's_sign": {"agree": 2, "disagree": 0}, "on_each_pair's_order": {"agree": 1, "disagree": 0}}, "RPBE against r²SCAN": {"on_each_member's_sign": {"agree": 2, "disagree": 0}, "on_each_pair's_order": {"agree": 1, "disagree": 0}, "mean_difference": -0.015, "mean_absolute_difference_as_percent_of_the_mean_size": 0.0, "mean_absolute_difference_in_changes_between_members_as_percent_of_their_mean_size": 3.6}, "PBEsol against r²SCAN": {"on_each_member's_sign": {"agree": 2, "disagree": 0}, "on_each_pair's_order": {"agree": 1, "disagree": 0}, "mean_difference": -0.015, "mean_absolute_difference_as_percent_of_the_mean_size": 0.0, "mean_absolute_difference_in_changes_between_members_as_percent_of_their_mean_size": 1.2}}}]}